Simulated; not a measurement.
{"formula": "MnRh2Ir", "space_group": "P4/mmm", "property": "relaxed structure and formation energy", "method": {"name": "r²SCAN", "program": "dft", "known_error": "On magnetic metals in our tests, it missed measured formation enthalpies by 0.08 eV per atom and volumes by 2% on average. Its competing phases and elements may have used any of our builds. Put on one zero, their energies agreed within 0.13 meV per atom in nine of ten, but about one magnetic run in fifty ended in another state."}, "notes": ["A learned potential took the relaxation's first steps, and DFT finished it. No distortion of lower symmetry was looked for, except any that an order of spins or orbitals brings, so the crystal may be unstable against one.", "The values with spin–orbit coupling rest on a further run, with no atom moved and the spins started along c. All the others leave it out.", "The hull is built from a list of measured and predicted phases of these elements, in the same method. Most of those were relaxed by a learned potential and then loosely by DFT, which in a few left the potential's cell as it was.", "In our tests the cohesive energies of 22 transition metals missed by 0.4 eV per atom on average, and a compound carries its elements' errors in proportion.", "The states at the Fermi level are averaged over about 0.1 eV.", "The formation energy is relative to antiferromagnetic δ-Mn (lower in r²SCAN than its usual form), fcc Rh and fcc Ir.", "Our list of phases has no other structure of this formula, so none was compared.", "r²SCAN can give a metal moments that are too large, or that the real one lacks, and can choose the wrong order."], "structure": {"cell": {"a": 3.793, "c": 3.82}, "sites": [["Mn", "1a", 0, 0, 0], ["Rh", "2e", 0, 0.5, 0.5], ["Ir", "1c", 0.5, 0.5, 0]], "relaxed_in": "r²SCAN", "before_relaxation": {"source": "a calculated one from the Alexandria database", "space_group": "P4/mmm", "cell": {"a": 3.807, "c": 3.82}, "sites": [["Mn", "1a", 0, 0, 0], ["Rh", "2e", 0, 0.5, 0.5], ["Ir", "1c", 0.5, 0.5, 0]]}}, "values": {"formation_energy_eV_per_atom": -0.225, "energy_above_hull_meV_per_atom": 20, "cohesive_energy_eV_per_atom": 5.53, "band_gap_eV": 0.0, "states_at_fermi_level_per_eV_per_atom": 0.95, "unenhanced_sommerfeld_coefficient_mJ_per_K2_per_mol_of_atoms": 2.24, "density_g_per_cm3": 13.69, "volume_Å3_per_atom": 13.74, "magnetic_order": "antiferromagnetic", "kind_of_order_is_decided_in_this_method": true, "net_moment_μB_per_formula_unit": 0.0, "formation_energy_with_spin_orbit_eV_per_atom": -0.229, "band_gap_with_spin_orbit_eV": 0.0, "states_at_fermi_level_with_spin_orbit_per_eV_per_atom": 0.92, "dimensions_of_bonding": 3, "is_polar": false, "nearest_neighbours_Å": {"Mn–Ir": 2.68, "Rh–Rh": 2.68}, "neighbours": {"Mn": "4 Ir at 2.68 Å and 8 Rh at 2.69 Å [cuboctahedron]", "Rh": "4 Rh at 2.68 Å, 4 Mn at 2.69 Å and 4 Ir at 2.69 Å [cuboctahedron]", "Ir": "4 Mn at 2.68 Å and 8 Rh at 2.69 Å [cuboctahedron]"}, "shortest_distances_of_other_pairs_Å": {"Mn–Mn": 3.79, "Ir–Ir": 3.79}, "lowest_mixture_of_other_formulas": [{"formula": "MnRh7", "space_group": "Fm-3m", "share_of_atoms": 0.444, "formation_energy_eV_per_atom": -0.129, "structure_is_by_analogy": true}, {"formula": "MnIr", "space_group": "P4/mmm", "share_of_atoms": 0.389, "formation_energy_eV_per_atom": -0.471, "structure_is_by_analogy": true}, {"formula": "Rh2Ir", "space_group": "Immm", "share_of_atoms": 0.167, "formation_energy_eV_per_atom": -0.025, "structure_is_from": "Alexandria"}], "energy_above_that_mixture_meV_per_atom": 20}, "run_times": {"relaxation_and_ground_state": ["The learned potential PET-OMat, first guess at the structure, which DFT may not use (4 atoms): 10 s on 4 vCPUs (AMD EPYC).", "r²SCAN single point, 2 runs (4 atoms, spin-polarised): 9 s (150 k-points) and 20 s (768 k-points, light settings) on 4 vCPUs (AMD EPYC).", "r²SCAN relaxation (4 atoms, 686 k-points, spin-polarised, 6 steps): 19 s on 4 vCPUs (AMD EPYC).", "r²SCAN relaxation, 3 runs (spin-polarised): from 15 s (8 atoms, 392 k-points, 5 steps) to 37 s (8 atoms, 1,960 k-points, 4 steps) on 16 vCPUs (AMD EPYC), summing to 68 s.", "r²SCAN single point, 7 runs (spin-polarised, light settings): from 9 s (4 atoms, 864 k-points) to 21 s (8 atoms, 384 k-points) on 4 vCPUs (AMD EPYC), summing to 96 s.", "r²SCAN single point, 2 runs (8 atoms, 1,960 k-points, spin-polarised): 18 to 25 s each on 16 vCPUs (AMD EPYC).", "r²SCAN single point with band energies (8 atoms, 1,960 k-points, bands at 175 k-points, spin-polarised): 23 s on 16 vCPUs (AMD EPYC).", "r²SCAN single point with density of states (8 atoms, 216 k-points, 1,728-point k-mesh for the density of states, spin-polarised): 12 s on 16 vCPUs (AMD EPYC).", "r²SCAN+SOC single point with density of states (8 atoms, 216 k-points, 1,728-point k-mesh for the density of states): 24 s on 16 vCPUs (AMD EPYC).", "Together these used 56 vCPU-minutes."]}}